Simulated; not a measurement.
{"formula": "Ba4Au3Ge20", "space_group": "Pm-3n", "property": "relaxed structure and ground state", "method": {"name": "revPBE", "program": "dft", "in_general": "The crystal is relaxed with density functional theory in a plane-wave PAW code, using revPBE, a GGA functional, with spin. DFT starts from a learned potential's guess (PET-MAD or PET-OMat) where that lies near the starting structure, and from the starting structure too where the guess goes far. A few collinear magnetic orders are tried wherever a moment survives, and the relaxation keeps the starting symmetry unless such an order lowers it. All this is at 0 K, for perfectly ordered crystals, without zero-point energy, spin–orbit coupling, a Hubbard U or long-range dispersion forces."}, "structure": {"cell": {"a": 11.053}, "sites": [["Ba", "2a", 0, 0, 0], ["Ba", "6c", 0.25, 0, 0.5], ["Au", "6d", 0.25, 0.5, 0], ["Ge", "16i", 0.183, 0.183, 0.183], ["Ge", "24k", 0, 0.1167, 0.3089]], "relaxed_in": "revPBE", "starting_structure": "a calculated one from the Materials Project", "before_relaxation": {"space_group": "Pm-3n", "cell": {"a": 11.004}, "sites": [["Ba", "2a", 0, 0, 0], ["Ba", "6c", 0.25, 0, 0.5], ["Au", "6d", 0.25, 0.5, 0], ["Ge", "16i", 0.1831, 0.1831, 0.1831], ["Ge", "24k", 0, 0.1167, 0.3086]]}}, "values": {"volume_Å3_per_atom": 25.0, "density_g_per_cm3": 6.38, "formation_energy_eV_per_atom": -0.318, "band_gap_eV": 0.0, "magnetic_order": "none"}, "notes_on_the_results": {"notes": ["Relaxed Ba₄Au₃Ge₂₀: space group Pm-3n, 54 atoms in the primitive cell, 25.00 Å³ per atom, 6.38 g/cm³", "Neighbours: Ba1 has 20 Ge (8 at 3.50 and 12 at 3.65 Å). Ba2 has 16 Ge (8 at 3.71 and 8 at 4.11 Å) and 4 Au at 3.91 Å [4 more Ge at 4.29 Å]. Au has 4 Ge at 2.58 Å and 4 Ba at 3.91 Å. Ge1 has 4 Ge at 2.56 Å, 4 Ba (1 at 3.50 and 3 at 4.11 Å) and 3 Au at 4.11 Å [9 more Ge at 4.05 to 4.14 Å]. Ge2 has 3 Ge (2 at 2.56 and 1 at 2.58 Å), 1 Au at 2.58 Å and 3 Ba (1 at 3.65 and 2 at 3.71 Å) [1 more Ba at 4.29 Å].", "Formation energy: −0.318 eV per atom, from bcc Ba (space group Im-3m), fcc Au (space group Fm-3m) and Ge (space group Fd-3m).", "Magnetism: no moments survive from a start with parallel spins.", "Band gap (revPBE): none, so it is a metal. Its Fermi level lies about 0.2 eV below a gap of about 0.3 eV, with 2 holes between them for every 54 atoms. The density of states at the Fermi level, averaged over about 0.1 eV, is 0.29 per eV per atom."]}, "run_times": {"this_calculation": ["The learned potential PET-MAD, first guess at the structure, which DFT may not use (54 atoms): 13 s on 4 vCPUs (AMD EPYC).", "revPBE single point, 3 runs (54 atoms): from 27 s (3×3×3 k-mesh, spin-polarised) to 50 s (5×5×5 k-mesh) on 16 vCPUs, summing to 1.7 min.", "revPBE single point (54 atoms, 32 k-points, light settings): 28 s on 4 vCPUs (AMD EPYC).", "revPBE relaxation (54 atoms, 32 k-points, 5 steps): 60 s on 16 vCPUs (AMD EPYC).", "revPBE single point with band energies, 2 runs (54 atoms, 32 k-points, bands at 19 k-points): 41 to 45 s each on 16 vCPUs (Intel Xeon).", "Together these used 69 vCPU-minutes."]}}